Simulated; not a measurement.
{"material": "amorphous Si₅₃Ca₄₇ oxide", "family": "silicate glasses and oxynitrides", "design": {"base": "Si", "second": "Ca", "second_percent": 47, "third": null, "third_percent": 0, "fourth": null, "fourth_percent": 0, "nitrogen": 0}, "nominal_atomic_percent": {"Ca": 18.58, "O": 60.47, "Si": 20.95}, "method": "One cell of this glass, which learned potentials quenched from the melt and DFT then relaxed. One cell's values scatter about the glass's. Springs kept the hot anions from pairing. So fast a quench leaves more disorder than a real glass has, and the composition may really crystallise or unmix. VASP then calculated the cells in r²SCAN+rVV10 at one k-point, without spin. A cell counts as relaxed if no force is over 0.15 eV/Å. A learned potential proposes how the ions follow a strain or a field, and directions in which it slides are pinned. That can leave one cell's modulus a fifth too high. The moduli are Voigt's averages, an upper bound. Neighbours are counted within 1.32 times the cation's usual distance to its three nearest anions, and their means are over the cations. The mean bond length averages each kind of bond's median. The formation energy is from the elements' crystals and molecules, whose runs had their own cutoff and k-meshes, with no correction. The electrons' responses are plain r²SCAN's. The spectrum is of independent electrons on a finer mesh, with the empty bands raised by HSE06's shift. Tauc's line is fitted where α is 30,000 to 200,000 per cm, and no gap is given where it ends well below the cells' lowest transitions. The index is at 633 nm, from ε∞ in a finite field, with that spectrum's dispersion.", "check_against_measurements": {"summary": "Against measurements on dense films and bulk glasses of oxides and oxynitrides, this method's mean error, and its root-mean-square error in a change, were: density 1% low and 5% (45 cases); Young's modulus 18% low and 21% (29 cases); index 1% high and 3% (34 cases); dielectric constant κ 3% low and 37% (76 cases); Tauc gap 13% low and 23% (31 cases, and 1 with no value). Over amorphous materials of all sorts, they were 1% high and 2% for 50 bond lengths, and 1% high and 13% for 53 coordination numbers. No formation energy or thermal conductivity was compared.", "properties": {"density": {"bar": "met", "least_change_taken_as_resolved": "12%"}, "Young's modulus": {"bar": "missed, with an error in a change of 21% (23% among films), against a bar of 11% and 64% for predicting no change", "least_change_taken_as_resolved": "26%"}, "refractive index": {"bar": "missed, with an error in a change of 4.1% among films, against a bar of 3.5% and 19% for predicting no change", "least_change_taken_as_resolved": "7%"}, "dielectric constant κ": {"bar": "missed, with an error in a change of 37% (45% among films), against a bar of 15% and 90% for predicting no change", "least_change_taken_as_resolved": "57%"}, "Tauc gap": {"bar": "missed, with an error in a change of 23%, against a bar of 9% and 39% for predicting no change", "least_change_taken_as_resolved": "26%"}, "mean bond length": {"bar": "missed, with an error in a change of 2.7% among films, against a bar of 2% and 22% for predicting no change", "least_change_taken_as_resolved": "4%"}, "mean coordination number": {"bar": "missed, with an error in a change of 13% (15% among films), against a bar of 10% and 69% for predicting no change", "least_change_taken_as_resolved": "17%"}}}, "atoms_in_the_cell": {"Ca": 18, "O": 60, "Si": 21}, "density_g_per_cm3": 2.815, "youngs_modulus_gpa": 78.836, "mean_coordination": 5.051, "mean_bond_length_angstrom": 2.066, "formation_energy_ev_per_atom": -3.196, "bulk_modulus_gpa": 58.478, "shear_modulus_gpa": 30.908, "failures": [], "structure_from_the_learned_potential": {"cubic_cell_side_angstrom": 11.065, "positions_angstrom": {"Ca": [[5.257, 4.024, 4.023], [4.83, 8.653, 9.887], [8.892, 7.327, 9.704], [1.573, 7.334, 10.804], [2.0, 2.013, 7.101], [3.696, 4.87, 9.219], [0.313, 3.833, 10.605], [8.04, 2.112, 5.375], [2.891, 7.975, 4.491], [6.308, 7.415, 6.612], [7.635, 3.703, 8.598], [2.567, 2.048, 3.23], [7.831, 10.812, 8.773], [6.553, 10.043, 4.476], [6.687, 4.514, 1.107], [7.634, 9.272, 1.349], [8.731, 7.05, 3.64], [9.723, 3.171, 2.727]], "O": [[1.003, 3.729, 2.643], [6.682, 7.437, 10.31], [10.634, 5.933, 2.378], [6.094, 1.76, 9.138], [3.152, 3.669, 4.893], [4.284, 1.321, 11.047], [8.58, 7.043, 1.145], [10.716, 5.742, 7.127], [6.434, 2.97, 6.816], [10.529, 2.133, 0.878], [2.422, 0.935, 9.353], [7.595, 6.074, 8.267], [0.081, 8.763, 0.911], [10.499, 10.252, 5.233], [4.433, 4.624, 1.819], [1.176, 8.688, 3.339], [6.078, 4.761, 9.942], [2.062, 5.95, 1.563], [11.028, 8.562, 9.453], [1.654, 5.835, 4.114], [1.649, 5.992, 8.985], [6.536, 8.279, 3.172], [1.951, 1.251, 0.926], [6.91, 0.129, 2.644], [8.939, 1.765, 8.754], [9.397, 4.991, 4.793], [0.99, 7.896, 7.13], [2.321, 5.719, 6.519], [6.279, 10.661, 10.618], [8.94, 9.561, 10.497], [0.193, 10.969, 2.258], [8.972, 4.424, 0.947], [0.094, 11.017, 10.643], [9.491, 9.063, 2.869], [10.76, 1.197, 6.811], [7.287, 2.772, 3.225], [1.171, 10.325, 8.001], [4.675, 9.399, 5.681], [10.573, 6.032, 10.753], [3.83, 6.575, 10.974], [5.04, 6.668, 4.866], [0.662, 3.885, 5.687], [6.181, 9.45, 7.843], [2.536, 3.356, 10.498], [5.019, 6.689, 8.392], [9.705, 9.363, 7.489], [3.713, 10.048, 8.128], [6.639, 5.7, 3.072], [4.255, 7.15, 2.484], [8.066, 10.995, 6.099], [0.356, 2.943, 8.571], [2.569, 9.353, 10.237], [8.261, 8.477, 5.466], [9.411, 3.453, 6.918], [5.152, 0.698, 6.834], [6.553, 2.027, 0.799], [9.987, 1.686, 4.368], [4.877, 1.892, 3.048], [1.511, 0.991, 4.992], [3.961, 2.889, 7.884]], "Si": [[9.654, 5.884, 1.009], [5.825, 1.128, 10.681], [5.33, 2.125, 7.638], [1.058, 5.308, 2.671], [11.001, 0.773, 5.199], [0.35, 0.839, 0.947], [10.259, 4.589, 6.047], [2.807, 1.816, 10.7], [11.034, 9.332, 2.534], [3.735, 5.991, 1.402], [2.429, 10.398, 9.061], [0.187, 9.066, 7.901], [4.942, 10.151, 7.074], [6.37, 1.629, 2.467], [5.66, 6.946, 3.388], [10.169, 2.26, 7.878], [6.299, 6.241, 9.286], [1.145, 6.292, 7.522], [10.521, 9.549, 10.707], [2.022, 4.709, 5.262], [9.107, 9.76, 5.951]]}}, "structure_relaxed_by_dft": {"cubic_cell_side_angstrom": 11.024, "positions_angstrom": {"Ca": [[5.264, 4.011, 4.04], [4.813, 8.626, 9.86], [8.863, 7.303, 9.629], [1.575, 7.313, 10.772], [1.997, 2.003, 7.063], [3.67, 4.859, 9.154], [0.304, 3.841, 10.576], [8.006, 2.114, 5.354], [2.881, 7.952, 4.518], [6.283, 7.38, 6.58], [7.629, 3.69, 8.586], [2.58, 2.035, 3.211], [7.81, 10.759, 8.739], [6.525, 10.024, 4.454], [6.659, 4.494, 1.104], [7.6, 9.231, 1.336], [8.683, 7.009, 3.626], [9.668, 3.158, 2.71]], "O": [[0.986, 3.706, 2.653], [6.663, 7.415, 10.263], [10.584, 5.921, 2.363], [6.078, 1.755, 9.096], [3.158, 3.644, 4.876], [4.273, 1.326, 11.015], [8.522, 7.029, 1.143], [10.67, 5.729, 7.094], [6.417, 2.987, 6.79], [10.475, 2.131, 0.868], [2.406, 0.954, 9.327], [7.567, 6.04, 8.225], [0.074, 8.719, 0.915], [10.468, 10.198, 5.212], [4.414, 4.584, 1.83], [1.179, 8.646, 3.335], [6.046, 4.736, 9.903], [2.045, 5.911, 1.544], [11.007, 8.525, 9.415], [1.649, 5.814, 4.104], [1.633, 5.975, 8.963], [6.488, 8.261, 3.164], [1.944, 1.257, 0.935], [6.927, 0.132, 2.626], [8.907, 1.738, 8.731], [9.364, 4.961, 4.76], [1.001, 7.871, 7.082], [2.324, 5.682, 6.507], [6.255, 10.613, 10.576], [8.906, 9.52, 10.447], [0.183, 10.925, 2.255], [8.932, 4.41, 0.923], [0.104, 10.975, 10.6], [9.444, 9.024, 2.876], [10.73, 1.185, 6.785], [7.267, 2.785, 3.207], [1.173, 10.298, 7.966], [4.632, 9.371, 5.648], [10.524, 6.031, 10.698], [3.825, 6.545, 10.926], [5.0, 6.621, 4.854], [0.666, 3.858, 5.675], [6.166, 9.414, 7.797], [2.53, 3.378, 10.483], [4.991, 6.672, 8.35], [9.662, 9.321, 7.466], [3.714, 10.03, 8.117], [6.619, 5.683, 3.064], [4.223, 7.114, 2.474], [8.037, 10.96, 6.072], [0.37, 2.932, 8.551], [2.559, 9.331, 10.219], [8.217, 8.43, 5.456], [9.379, 3.433, 6.902], [5.137, 0.71, 6.788], [6.545, 2.026, 0.791], [9.94, 1.675, 4.348], [4.876, 1.863, 3.053], [1.516, 0.983, 4.965], [3.938, 2.887, 7.859]], "Si": [[9.601, 5.878, 0.995], [5.81, 1.126, 10.637], [5.314, 2.132, 7.607], [1.042, 5.289, 2.662], [10.963, 0.763, 5.172], [0.343, 0.84, 0.947], [10.219, 4.562, 6.025], [2.8, 1.833, 10.67], [10.989, 9.287, 2.536], [3.716, 5.95, 1.392], [2.42, 10.376, 9.039], [0.194, 9.036, 7.863], [4.921, 10.122, 7.041], [6.366, 1.624, 2.453], [5.624, 6.92, 3.378], [10.142, 2.239, 7.861], [6.27, 6.215, 9.247], [1.142, 6.271, 7.494], [10.486, 9.508, 10.667], [2.024, 4.68, 5.242], [9.07, 9.715, 5.926]]}}, "run_times": ["melt and quench on the learned potential PET-MAD-S 1.6 (with VASP's single points, to correct its pressure), 6 runs (99 to 101 atoms): 5,207 to 7,262 s each on 4 vCPUs (AMD EPYC).", "r²SCAN+rVV10 relaxation in VASP, 6 runs (99 to 101 atoms): 262 to 1,093 s each on 16 vCPUs (AMD EPYC).", "r²SCAN response to a field in VASP, 4 runs (99 to 101 atoms): 1,395 to 2,798 s each on 16 vCPUs (AMD EPYC).", "r²SCAN+rVV10 force constants in VASP, 4 runs (99 to 101 atoms): 494 to 782 s each on 16 vCPUs (AMD EPYC, Intel Xeon).", "r²SCAN+rVV10 elastic constants in VASP, 5 runs (99 to 101 atoms): 779 to 1,155 s each on 16 vCPUs (AMD EPYC).", "HSE06 levels in VASP, 4 runs (99 to 101 atoms): 169 to 306 s each on 16 vCPUs (AMD EPYC).", "r²SCAN optical spectrum in VASP, 4 runs (99 to 101 atoms): 481 to 893 s each on 16 vCPUs (AMD EPYC, Intel Xeon).", "r²SCAN+rVV10 elastic constants in VASP, with no result: 1,028 s on 16 vCPUs (AMD EPYC)."]}